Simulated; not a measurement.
{"formula": "Y3ScZn2", "space_group": "P4/mmm", "property": "orbital make-up of the electronic states", "method": {"name": "r²SCAN, with Löwdin's projections of the states", "program": "our DFT code", "known_error": "In our tests on 61 crystals, our DFT code and VASP agreed within 0.05 eV on a centre and 1 point on a share nine times in ten, but another choice of orbitals often changes a share by 10 to 60% of itself, and typically moves a centre by 0.1 eV, or by 0.3 for an early metal's d and 0.7 for a metal's p."}, "notes": ["Our DFT code projects the states on free atoms' orbitals, made orthogonal by Löwdin's method, and our own script averages over energy, so counts and shares are approximate.", "A shell's centre is the mean energy of the middle 80% of its filled states, over all its element's atoms, and its marks are the means around their 10% and 90% points. Its count includes its share of the bonds, so a formally empty shell has one too.", "In our tests against measurement (in arXiv:1505.05245 and arXiv:2007.11150), r²SCAN put the d states of Zn and Cd 1.6 to 3.2 eV too high.", "Energies are from the Fermi level, and states are counted down to −17 eV. A shell may have gaps between its marks, so its centre is a mean and needn't be a level. Weight in a distant band can pull a mark far out, and the centre too.", "Densities of states are of both spins, and are converged to about 5%, except beside narrow peaks and in dips. Those at the Fermi level are averaged over about 0.1 eV, so beside a steep edge they take in its tail.", "The rest of the states lies in shells that aren't named, such as most elements' outer s, or in no orbital, as between the atoms. Most metals' empty p shells aren't projected on, so their neighbours' counts and shares take in part of that weight.", "The d shells of Y and Sc are wide enough to take in part of the neighbours' states, so their weight in the filled states and at the Fermi level can be too high.", "The remaining notes are on the crystal's structure and ground state.", "r²SCAN can give a metal moments that are too large, or that the real one lacks, and can choose the wrong order."], "values": {"filled_shells": {"Y 4d": {"electrons_per_atom": 2.4, "centre_eV": -1.38, "lower_mark_eV": -4.1, "upper_mark_eV": -0.2}, "Sc 3d": {"electrons_per_atom": 1.7, "centre_eV": -0.76, "lower_mark_eV": -1.8, "upper_mark_eV": -0.2}, "Zn 3d": {"electrons_per_atom": 9.9, "centre_eV": -7.16, "lower_mark_eV": -7.2, "upper_mark_eV": -7.1}}, "states_at_the_fermi_level_per_eV_per_atom": 0.83, "mean_states_per_eV_per_atom_in_ranges_from_the_fermi_level": {"−1.5 to 0 eV": 0.89, "−0.3 to 0 eV": 1.0, "0 to 0.3 eV": 0.78, "0 to 1.5 eV": 0.9}, "shares_at_the_fermi_level_percent": {"Y 4d": 63, "Sc 3d": 17, "Zn 3d": 1, "the rest": 20}, "states_at_the_fermi_level_per_eV_per_atom_of_its_element": {"Y 4d": 1.03, "Sc 3d": 0.86, "Zn 3d": 0.015}}, "structure": {"cell": {"a": 3.553, "c": 11.898}, "sites": [["Y", "1a", 0, 0, 0], ["Y", "2g", 0, 0, 0.2998], ["Sc", "1d", 0.5, 0.5, 0.5], ["Zn", "2h", 0.5, 0.5, 0.1507]], "relaxed_in": "r²SCAN", "starting_structure": "a calculated one from the Alexandria database"}, "ground_state": {"method": "r²SCAN", "program": "our DFT code", "energy_above_hull_meV_per_atom": 46, "magnetic_order": "ferromagnetic"}, "notes_on_the_results": {"notes": ["Within 1.5 eV of the Fermi level the density of states, per eV and atom and averaged over about 0.1 eV, is highest (1.38) at +1.35 eV. Within 1.5 eV of the Fermi level it is lowest (0.61) at −1.40 eV."]}, "run_times": {"this_property": ["Our DFT code, r²SCAN single point with density of states, 2 runs (6 atoms, 300 k-points, 2,166-point k-mesh for the density of states, spin-polarised): 23 to 37 s each on 16 vCPUs (AMD EPYC)."]}}